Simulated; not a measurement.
{"formula": "RbHg2AlSe4", "space_group": "I222", "property": "relaxed structure and formation energy", "method": {"name": "r²SCAN+rVV10", "program": "dft"}, "notes": ["A learned potential took the relaxation's first steps, and DFT finished it. No distortion of lower symmetry was looked for, except any that an order of spins or orbitals brings, so the crystal may be unstable against one.", "The values with spin–orbit coupling rest on a further run, with no atom moved. All the others leave it out.", "The hull is built from a list of measured and predicted phases of these elements, in the same method. Most of those were relaxed by a learned potential and then loosely by DFT, which in a few left the potential's cell as it was.", "Our list of phases has no other structure of this formula, so none was compared.", "The gap in r²SCAN+rVV10 is typically 20 to 30% too narrow, by our tests."], "structure": {"cell": {"a": 6.712, "b": 8.061, "c": 8.749}, "sites": [["Rb", "2a", 0, 0, 0], ["Hg", "4j", 0, 0.5, 0.1783], ["Al", "2c", 0, 0, 0.5], ["Se", "8k", 0.2011, 0.1807, 0.3454]], "relaxed_in": "r²SCAN+rVV10", "before_relaxation": {"source": "a calculated one from the Alexandria database", "space_group": "I222", "cell": {"a": 6.745, "b": 8.322, "c": 9.196}, "sites": [["Rb", "2a", 0, 0, 0], ["Hg", "4j", 0, 0.5, 0.175], ["Al", "2c", 0, 0, 0.5], ["Se", "8k", 0.1988, 0.1768, 0.3485]]}}, "values": {"formation_energy_eV_per_atom": -0.782, "energy_above_hull_meV_per_atom": 23, "cohesive_energy_eV_per_atom": 2.89, "band_gap_eV": 1.45, "gap_is_direct": false, "least_direct_gap_eV": 1.69, "density_g_per_cm3": 5.82, "volume_Å3_per_atom": 29.59, "magnetic_order": "none", "formation_energy_with_spin_orbit_eV_per_atom": -0.786, "band_gap_with_spin_orbit_eV": 1.43, "least_direct_gap_with_spin_orbit_eV": 1.62, "dimensions_of_bonding": 3, "is_polar": false, "nearest_neighbours_Å": {"Al–Se": 2.4, "Hg–Se": 2.49, "Rb–Se": 3.53}, "neighbours": {"Rb": "8 Se (4 at 3.53 and 4 at 3.62 Å)", "Hg": "4 Se (2 at 2.49 and 2 at 3.25 Å, the nearest two 170° apart) and 1 Hg at 3.12 Å [HgSe₄, with angles of 85, 100, 127 and 170°; 2 more Se at 3.83 Å]", "Al": "4 Se at 2.40 Å [AlSe₄ tetrahedron, angles 105 to 112°]", "Se": "1 Al at 2.40 Å, 2 Hg at 2.49 and 3.25 Å and 2 Rb at 3.53 and 3.62 Å"}, "shortest_distances_of_other_pairs_Å": {"Hg–Al": 3.7}, "lowest_mixture_of_other_formulas": [{"formula": "HgSe", "space_group": "P3_221", "share_of_atoms": 0.5, "formation_energy_eV_per_atom": -0.254, "structure_is_from": "the Materials Project"}, {"formula": "RbAlSe2", "space_group": "C2/c", "share_of_atoms": 0.5, "formation_energy_eV_per_atom": -1.357, "structure_is_from": "Alexandria"}], "energy_above_that_mixture_meV_per_atom": 23}, "notes_on_the_results": {"notes": ["Through its 4 Se, Hg shares corners with 4 Hg (Hg–Se–Hg 139°) and 4 Al. Through its 4 Se, Al shares corners with 8 Hg. That count leaves out Rb.", "The formation energy is relative to bcc Rb, solid Hg, fcc Al and trigonal Se.", "The HgSe in the mixture lies 24 meV per atom below its usual form, which is in space group F-43m (COD 9000047).", "No moments survive from a start with parallel spins.", "The band gap is indirect, from the zone-boundary point k = (0, 0, 1) to Γ. The least direct gap lies at Γ. Here k is in the reciprocal axes of the conventional cell."], "on_the_method": {"known_error": "On compounds with a large volume per atom in our tests, it missed measured formation enthalpies by 0.06 eV per atom and volumes by 1.7% on average. Its competing phases and elements may have used any of our builds. Put on one zero, their energies agreed within 0.13 meV per atom in nine of ten, but about one magnetic run in fifty ended in another state."}}, "run_times": {"relaxation_and_ground_state": ["The learned potential PET-MAD, first guess at the structure, which DFT may not use (8 atoms): 11 s on 4 vCPUs (Intel Xeon).", "r²SCAN+rVV10 single point, 3 runs (8 atoms): from 10 s (3×3×3 k-mesh) to 22 s (192 k-points) on 4 vCPUs (Intel Xeon), summing to 45 s.", "r²SCAN+rVV10 relaxation (8 atoms, 45 k-points, 6 steps): 19 s on 4 vCPUs (Intel Xeon).", "r²SCAN+rVV10 single point with band energies, 2 runs (8 atoms, 45 k-points): 14 s (bands at 8 k-points) and 29 s (bands at 51 k-points) on 4 vCPUs (Intel Xeon).", "r²SCAN+rVV10+SOC single point with band energies (8 atoms, 3×3×3 k-mesh, bands at 11 k-points): 10 s on 16 vCPUs (Intel Xeon).", "Together these used 11 vCPU-minutes."]}}